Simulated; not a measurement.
{"formula": "SrCaAu2", "space_group": "P4/mmm", "property": "plasma frequency and Fermi velocity", "method": {"name": "r²SCAN", "program": "The DFT code and BoltzTraP2 26.3.1", "known_error": "In our tests on 28 metals, its plasma frequencies missed the measured ones by 13% in the median and were mostly too high, most of all in the magnets Fe and FeSn, at 1.7 and 2.6 times the measured."}, "notes": ["BoltzTraP2 interpolated the bands from 476 irreducible k-points. The sums over the Fermi surface are at 300 K, without spin–orbit coupling. The plasma frequency is Drude's, unscreened. All electrons are taken to have one mean free path λ, which isn't calculated. Correlations that make electrons heavier are left out."], "structure": {"cell": {"a": 3.719, "c": 7.368}, "sites": [["Sr", "1a", 0, 0, 0], ["Ca", "1b", 0, 0, 0.5], ["Au", "2h", 0.5, 0.5, 0.2753]], "relaxed_in": "r²SCAN", "starting_structure": "a calculated one from the Alexandria database"}, "values": {"plasma_frequency_eV": 5.94, "rms_fermi_velocity_1e5_m_per_s": 7.3, "resistivity_times_mean_free_path_1e-16_ohm_m2": 11.0, "lowest_plasma_frequency_eV": 5.85, "highest_plasma_frequency_eV": 6.13, "resistivity_times_mean_free_path_along_best_axis_1e-16_ohm_m2": 10.9, "resistivity_times_mean_free_path_along_worst_axis_1e-16_ohm_m2": 11.0}, "ground_state": {"method": "r²SCAN", "program": "dft", "energy_above_hull_meV_per_atom": 51, "magnetic_order": "none"}, "notes_on_the_results": {"notes": ["The plasma frequency is 5.85 eV in the ab plane and 6.13 along c, with a root mean square of 5.94. On their own k-mesh, these sums have 0.65 states per eV and atom at the Fermi level.", "The resistivity times λ is 11.0 × 10⁻¹⁶ Ω m² in the ab plane and 10.9 along c, with a harmonic mean of 11.0.", "The remaining notes are on the crystal's structure and ground state.", "Another structure of this formula, one from Alexandria in space group Amm2, lies 32 meV per atom below the crystal."]}, "run_times": {"this_property": ["r²SCAN single point with band energies, 5 runs (4 atoms, 432 k-points): from 12 s (bands at 90 k-points) to 31 s (bands at 476 k-points) on 4 vCPUs (Intel Xeon), summing to 2.0 min.", "BoltzTraP2, band interpolation and Boltzmann transport, 3 runs (4 atoms, 5 bands): from 11 s (90 irreducible k-points) to 14 s (476 irreducible k-points) on 4 vCPUs (Intel Xeon), summing to 38 s.", "Together these used 10 vCPU-minutes."]}}